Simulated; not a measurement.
{"formula": "Fe2HfSn", "space_group": "Fm-3m", "property": "magnetic ordering temperature, exchange couplings and magnons", "method": {"name": "r²SCAN linear response, with a classical Monte Carlo", "program": "The DFT code and UppASD 6.0.2"}, "notes": ["The spins are turned slightly, with all the electrons free to relax, and the energy is mapped on E = −Σ J e·e over pairs of unit vectors, so a positive J favours parallel spins.", "The Curie–Weiss temperature is much rougher than an ordering temperature, and can have the wrong sign where couplings compete.", "A coupling's neighbours are the number of such pairs that an atom of its first site has, on average.", "The values leave out spin–orbit coupling.", "The remaining notes are on the crystal's structure and ground state.", "r²SCAN puts the magnetic metals Cr, Fe and Co too low in energy beside many of their compounds, so one that has been made can seem unstable, most of all where that element is among its competing phases. r²SCAN puts grey tin, the reference for Sn, about 0.1 eV per atom too far below white tin, the metal (against the real difference in Mehl et al., arXiv:2010.07168). So a metal's formation energy can be about 0.1 eV too high for each Sn atom, as our fit to measured intermetallics also finds, with a wide scatter. That changes its energy above the hull only where elemental Sn is a competing phase.", "r²SCAN can give a metal moments that are too large, or that the real one lacks, and can choose the wrong order."], "caution": "Some of these results are doubtful; see the notes after them.", "values": {"neel_temperature_K": 363, "mean_field_temperature_K": 584, "curie_weiss_temperature_K": -124, "model_keeps_the_order": true, "magnon_bandwidth_meV": 530, "fastest_magnon_speed_km_per_s": 71, "slowest_magnon_speed_km_per_s": 50, "mean_spins_with_what_they_induce_μB": {"Fe": 1.67}, "chief_couplings": [{"pair": "Fe–Fe", "distance_Å": 3.15, "neighbours": 4, "spins": "parallel", "J_meV": 33.2}, {"pair": "Fe–Fe", "distance_Å": 3.15, "neighbours": 2, "spins": "opposed", "J_meV": 16.5}, {"pair": "Fe–Fe", "distance_Å": 4.45, "neighbours": 8, "spins": "opposed", "J_meV": -21.5}, {"pair": "Fe–Fe", "distance_Å": 4.45, "neighbours": 4, "spins": "parallel", "J_meV": -14.3}, {"pair": "Fe–Fe", "distance_Å": 5.46, "neighbours": 4, "spins": "opposed", "J_meV": -4.6}, {"pair": "Fe–Fe", "distance_Å": 5.46, "neighbours": 4, "spins": "opposed", "J_meV": 2.7}, {"pair": "Fe–Fe", "distance_Å": 6.3, "neighbours": 4, "spins": "parallel", "J_meV": 4.0}, {"pair": "Fe–Fe", "distance_Å": 6.3, "neighbours": 2, "spins": "parallel", "J_meV": -0.5}, {"pair": "Fe–Fe", "distance_Å": 7.04, "neighbours": 8, "spins": "parallel", "J_meV": 2.4}, {"pair": "Fe–Fe", "distance_Å": 7.04, "neighbours": 8, "spins": "opposed", "J_meV": 1.7}, {"pair": "Fe–Fe", "distance_Å": 7.04, "neighbours": 8, "spins": "parallel", "J_meV": -0.3}, {"pair": "Fe–Fe", "distance_Å": 9.45, "neighbours": 30, "spins": "33% opposed", "J_meV": {"from": -1.9, "to": 0.9}}]}, "structure": {"cell": {"a": 6.3}, "sites": [["Fe", "8c", 0.25, 0.25, 0.25], ["Hf", "4a", 0, 0, 0], ["Sn", "4b", 0.5, 0.5, 0.5]], "relaxed_in": "r²SCAN", "starting_structure": "a calculated one from the Open Quantum Materials Database"}, "ground_state": {"method": "r²SCAN", "program": "dft", "energy_above_hull_meV_per_atom": 111, "magnetic_order": "antiferromagnetic"}, "notes_on_the_results": {"notes": ["In this calculation it is a metal.", "All of one atom's couplings add up to: Fe +226 meV. In such a sum each counts as positive where it favours this order. The model fades them out between 12 and 24 Å, and each sum is of the faded ones, though the chief couplings are given whole. Pairs that the crystal's symmetry relates have different couplings in this order, which no Heisenberg model on a rigid lattice would give. One cause may be that the order strains the cell, so that the pairs' lengths differ from those listed by up to 0.12 Å. The couplings are therefore averaged for all but the magnons, and then add up to: Fe +151 meV. In the model, parallel spins lie 91 meV per spin above this order, with the structure held.", "In the model this order is stable against every small turn, so no spiral, canting or other order lies lower.", "Couplings that oppose this order cancel 57% of those that favour it. The Monte Carlo's figure is sensitive to errors in that share.", "The magnons are from linear spin-wave theory without anisotropy. The higher magnons would be broadened by the electrons' spin flips.", "The response is on a k-mesh of 864 points, with a smearing of 0.1 eV.", "A metal's distant couplings converge slowly. In our test on 142 metals of up to 16 atoms, by the force theorem, a k-mesh 1.5 times as fine, with the couplings faded out by 36 Å, changed the mean-field temperature by a median 1%. It changed those stiffnesses and magnon speeds that we would give as values by a median 3%, and one in ten by over 14%, and it reversed the order's stability against small turns in 9 of the metals.", "The remaining notes are on the crystal's structure and ground state.", "In its magnetic order, a distortion strains the crystal by up to 1.2%, which is averaged out in the structure that is given."]}, "run_times": {"this_property": ["r²SCAN single point (8 atoms, 108 k-points, spin-polarised, light settings): 11 s on 4 vCPUs (AMD EPYC).", "r²SCAN single point with exchange couplings (8 atoms, 864 k-points, spin-polarised): 7.8 min on 8 vCPUs (Intel Xeon).", "UppASD, classical Heisenberg Monte Carlo temperature scan with the model's ground state and spin waves (4 spins and 3,724 couplings per cell, supercells of some thousands of spins): 6.2 min on 4 vCPUs (AMD EPYC).", "Together these used 88 vCPU-minutes."]}}